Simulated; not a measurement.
{"title": "Al in place of Si, by its depth in H-covered 4H-SiC(11-20)", "sort": "surface segregation", "process": "epitaxy on 4H-SiC from the vapour, or its doping, pretreatment or contamination", "equation": "Al (deep) + Si (shallow) → Al (shallow) + Si (deep)", "surface": "H-covered 4H-SiC(11-20): the unreconstructed a-plane. Each dangling bond bears H.", "series": [{"series": "surface segregation, as the face changes (dopant: Al; its sublattice: Si sites; crystal: 4H-SiC; cover: H)", "what_changes": "the face", "here": "(11-20)"}, {"series": "surface segregation, as the dopant changes (its sublattice: Si sites; crystal: 4H-SiC; face: (11-20); cover: H)", "what_changes": "the dopant", "here": "Al"}], "method": {"slab": "The slab has 8 atomic layers, and was built at the bulk's r²SCAN+rVV10 lattice constants. Its lowest layer is held, as is the underside's ending of H. The top's reconstruction and cover were chosen, and weren't tested against others. The dopant was relaxed from the lattice's sites. No other form, such as an interstitial, was searched for. For this record DFT relaxed all but the 32 held atoms of the slab's 160 (AlSi₆₃C₆₄H₃₂), in a periodic cell of 10.65 by 10.07 Å at 90° (1.07 nm²) that is 25 Å high.", "dft": "Plane-wave PAW DFT in our DFT code, with a cutoff of 510 eV (around which the plane waves fade out), a 2×2 mesh of k-points shifted from Γ by 0.5 and 0.5 of a step, Gaussian smearing of 0.02 eV and a dipole correction. Each gas is one molecule in a box, at the same cutoff. Structures were converged on r²SCAN+rVV10's own forces, to 0.03 eV/Å unless a doubt says otherwise, by our optimiser, in which a learned potential only chooses the next point. Each energy is then a single point with a search for lower electronic states, magnetic ones included. The values in HSE06-D3(BJ), rev-vdW-DF2, RPBE and ωB97M-V are such single points on r²SCAN+rVV10's structures, and not those methods' own minima or saddles. RPBE has no dispersion term, so can put a state that dispersion binds, as it does a large adsorbed molecule, far too high.", "search": "Each slab was relaxed by DFT from the built lattice, with no search for rebuilt forms, so a lower form may exist."}, "known_errors": ["This sort of step missed our check against measurements. Against 6 measured segregation enthalpies on Si(001) and Ge(001), r²SCAN+rVV10 was off by 0.29 eV on average (53% of their mean size), and too low in 4. On the same structures the error was 0.30 eV (53%) in HSE06-D3(BJ), 0.26 eV (47%) in rev-vdW-DF2, 0.28 eV (51%) in RPBE. Of 9 differences over 0.3 eV between those cases, r²SCAN+rVV10 had the right sign in 8, and was off by 0.39 eV (72%) on average. The references are all one laboratory's, from growth that may not have reached equilibrium, and no compound was checked.", "On our structures, mostly of non-metals, VASP's single points repeated 133 of r²SCAN+rVV10's barriers to 0.008 eV on average (1% of their mean size), and 159 reaction energies to 0.012 eV (1%). A finer k-mesh moved such values by under 0.01 eV on average (under 1%), and by 0.17 eV at most.", "Segregation energies can depend more on the k-mesh than that average, where the dopant gives a carrier. A dopant can also give its carrier to the surface's own states, and its energy then needn't have levelled off by the deep reference's layer.", "Energies are electronic ones, extrapolated to no smearing, with no zero-point, thermal or entropy terms and no spin–orbit coupling. They hold for this slab and coverage, and the slab's size wasn't varied for this case."], "values": [{"quantity": "segregation energy to the top atomic layer", "definition": "The neutral slab's energy with the Al atom there, less that with it in the fifth atomic layer, so it's negative where the shallower site is favoured. There is one Al atom to 107 Å² of the face, so neither state is the dilute bulk's. Where a layer has several such sites, the lowest counts. In a covered site the Al atom starts bonded to that site's H.", "eV": {"r²SCAN+rVV10": 0.39, "HSE06-D3(BJ)": 0.34, "rev-vdW-DF2": 0.34, "RPBE": 0.4}, "agreement": "The slab's 3 methods with dispersion agree on the sign, and span 0.05 eV, or 13% of r²SCAN+rVV10's value. RPBE, without dispersion, has the same sign as r²SCAN+rVV10."}, {"quantity": "segregation energy to the second atomic layer", "definition": "As for the value before, at this site.", "eV": {"r²SCAN+rVV10": 0.1, "HSE06-D3(BJ)": 0.1, "rev-vdW-DF2": 0.1, "RPBE": 0.1}, "agreement": "The slab's 3 methods with dispersion agree on the sign, and span 0.00 eV. RPBE, without dispersion, has the same sign as r²SCAN+rVV10."}, {"quantity": "segregation energy to the third atomic layer", "definition": "As for the value before, at this site.", "eV": {"r²SCAN+rVV10": -0.01, "HSE06-D3(BJ)": -0.01, "rev-vdW-DF2": 0.0, "RPBE": 0.0}, "agreement": "The slab's 3 methods with dispersion span 0.01 eV."}, {"quantity": "segregation energy to the fourth atomic layer", "definition": "As for the value before, at this site.", "eV": {"r²SCAN+rVV10": 0.0, "HSE06-D3(BJ)": 0.0, "rev-vdW-DF2": 0.01, "RPBE": 0.0}, "agreement": "The slab's 3 methods with dispersion span 0.01 eV."}, {"quantity": "segregation energy to the top atomic layer, with that site's H gone to the gas as ½ H₂", "definition": "The energy of the slab with a bare Al atom in its top layer and of half a H₂ molecule, less that of the wholly covered slab with the Al atom in the fifth atomic layer.", "eV": {"r²SCAN+rVV10": -0.62, "HSE06-D3(BJ)": -1.04, "rev-vdW-DF2": -0.56, "RPBE": -0.62}, "agreement": "The slab's 3 methods with dispersion agree on the sign, and span 0.48 eV, or 77% of r²SCAN+rVV10's value. RPBE, without dispersion, has the same sign as r²SCAN+rVV10."}], "notes": ["HSE06-D3(BJ)'s values are less sure, since the program warned of the state “Al in the third atomic layer”, the state “Al in the fourth atomic layer” and the state “Al in the fifth atomic layer” (gap may close)."], "states": {"about": "All of these are r²SCAN+rVV10's, unless a key names another method. An atom's number is its place in the cell, and a bonded neighbour is any atom within about 1.3 times the sum of the covalent radii, which at a saddle can be a mere contact. Atoms' moments are Hirshfeld's. A slab's gap and edges are those of the whole thin slab at its k-points, surface states and underside included, so they aren't the material's own. Those points omit Γ, so they can overstate even the slab's gap, and serve only to compare states. Where a molecule has no bound empty level, its LUMO is a state of its box. The dipole is the whole cell's, and is positive where its positive end is on top.", "each": [{"state": "Al in the top atomic layer", "formula": "AlSi₆₃C₆₄H₃₂", "forms_relaxed_by_dft": 2, "bonded_neighbours_Å": {"Al9": "H159 1.60, C11 1.96, C8 2.03, C23 2.05"}, "bader_charges_e": {"Al9": 2.36}, "moments_muB": {"cell": 1.0, "C8": 0.14, "C23": 0.12}, "gap_eV": {"r²SCAN+rVV10": 0.17, "HSE06-D3(BJ)": 0.43}, "band_edges_from_the_vacuum_eV": {"r²SCAN+rVV10": {"highest_filled": -5.81, "lowest_empty": -5.63}, "HSE06-D3(BJ)": {"highest_filled": -6.12, "lowest_empty": -5.69}}, "dipole_e_Å": -0.26, "positions_Å": "C8 6.25 4.35 17.94; Al9 4.35 5.04 18.14; C11 4.43 7.00 17.98; C23 3.52 4.37 16.38; H159 3.64 4.49 19.46"}, {"state": "Al in the second atomic layer", "formula": "AlSi₆₃C₆₄H₃₂", "forms_relaxed_by_dft": 2, "bonded_neighbours_Å": {"Al25": "C27 1.97, C7 1.98, C39 2.00, C23 2.01"}, "bader_charges_e": {"Al25": 2.39}, "moments_muB": {"cell": 1.0, "C23": 0.11}, "gap_eV": {"r²SCAN+rVV10": 0.11, "HSE06-D3(BJ)": 0.32}, "band_edges_from_the_vacuum_eV": {"r²SCAN+rVV10": {"highest_filled": -5.6, "lowest_empty": -5.48}, "HSE06-D3(BJ)": {"highest_filled": -5.94, "lowest_empty": -5.62}}, "dipole_e_Å": -0.15, "positions_Å": "C7 0.78 4.34 18.09; C23 3.64 4.37 16.44; Al25 1.74 5.03 16.51; C27 1.77 7.00 16.44; C39 0.86 4.37 14.84"}, {"state": "Al in the third atomic layer", "formula": "AlSi₆₃C₆₄H₃₂", "forms_relaxed_by_dft": 2, "bonded_neighbours_Å": {"Al38": "C40 1.97, C52 1.97, C20 1.99, C36 2.00, Si21 3.05"}, "bader_charges_e": {"Al38": 2.4}, "moments_muB": {"cell": 1.0}, "gap_eV": {"r²SCAN+rVV10": 0.11, "HSE06-D3(BJ)": 0.32}, "band_edges_from_the_vacuum_eV": {"r²SCAN+rVV10": {"highest_filled": -5.49, "lowest_empty": -5.39}, "HSE06-D3(BJ)": {"highest_filled": -5.86, "lowest_empty": -5.54}}, "dipole_e_Å": -0.08, "positions_Å": "C20 5.30 1.86 16.55; Si21 3.57 2.52 16.45; C36 8.09 1.86 14.90; Al38 6.20 2.51 14.91; C40 6.22 4.48 14.90; C52 5.29 1.86 13.29"}, {"state": "Al in the fourth atomic layer", "formula": "AlSi₆₃C₆₄H₃₂", "forms_relaxed_by_dft": 2, "bonded_neighbours_Å": {"Al53": "C67 1.97, C55 1.97, C35 1.98, C52 2.00"}, "bader_charges_e": {"Al53": 2.4}, "moments_muB": {"cell": 1.0}, "gap_eV": {"r²SCAN+rVV10": 0.11, "HSE06-D3(BJ)": 0.31}, "band_edges_from_the_vacuum_eV": {"r²SCAN+rVV10": {"highest_filled": -5.41, "lowest_empty": -5.3}, "HSE06-D3(BJ)": {"highest_filled": -5.79, "lowest_empty": -5.48}}, "dipole_e_Å": -0.02, "positions_Å": "C35 2.63 1.86 14.99; C52 5.43 1.86 13.37; Al53 3.54 2.52 13.36; C55 3.56 4.48 13.36; C67 2.63 1.86 11.75"}, {"state": "Al in the fifth atomic layer", "formula": "AlSi₆₃C₆₄H₃₂", "forms_relaxed_by_dft": 2, "bonded_neighbours_Å": {"Al73": "C75 1.97, C87 1.97, C55 1.97, C72 2.00"}, "bader_charges_e": {"Al73": 2.4}, "moments_muB": {"cell": 1.0}, "gap_eV": {"r²SCAN+rVV10": 0.1, "HSE06-D3(BJ)": 0.31}, "band_edges_from_the_vacuum_eV": {"r²SCAN+rVV10": {"highest_filled": -5.38, "lowest_empty": -5.27}, "HSE06-D3(BJ)": {"highest_filled": -5.78, "lowest_empty": -5.48}}, "dipole_e_Å": 0.02, "positions_Å": "C55 3.52 4.38 13.45; C72 6.31 4.37 11.82; Al73 4.43 5.05 11.83; C75 4.44 7.01 11.82; C87 3.52 4.38 10.21"}, {"state": "Al in the top atomic layer, without that site's H", "formula": "AlSi₆₃C₆₄H₃₁", "forms_relaxed_by_dft": 1, "bonded_neighbours_Å": {"Al9": "C8 1.91, C11 1.91, C23 1.92, Si26 2.91, Si41 2.92, Si14 2.96, Si29 2.98"}, "bader_charges_e": {"Al9": 2.32}, "gap_eV": {"r²SCAN+rVV10": 3.07, "HSE06-D3(BJ)": 3.68}, "band_edges_from_the_vacuum_eV": {"r²SCAN+rVV10": {"highest_filled": -5.29, "lowest_empty": -2.22}, "HSE06-D3(BJ)": {"highest_filled": -5.66, "lowest_empty": -1.97}}, "dipole_e_Å": 0.1, "positions_Å": "C8 6.28 4.35 17.99; Al9 4.55 5.14 17.80; C11 4.43 7.03 17.99; Si14 6.20 7.59 17.97; C23 3.51 4.38 16.38; Si26 7.12 5.03 16.44; Si29 3.54 7.58 16.44; Si41 4.43 5.03 14.88"}, {"state": "H₂ in the gas", "formula": "H₂", "bonded_neighbours_Å": {"H1": "H2 0.74"}, "bader_charges_e": {"H1": 0.0}, "homo_lumo_gap_eV": {"r²SCAN+rVV10": 10.91, "HSE06-D3(BJ)": 11.48}}]}, "run_times": ["r²SCAN+rVV10 relaxation in our DFT code, with the learned potential PET-MAD choosing the steps, 11 runs (159 to 160 atoms): 116 to 662 s each on 16 vCPUs (AMD EPYC, AMD EPYC 9755, Intel Xeon).", "r²SCAN+rVV10 single point in our DFT code, with a search for lower electronic states, 11 runs (159 to 160 atoms): 120 to 725 s each on 16 vCPUs (AMD EPYC, AMD EPYC 9755, AMD EPYC 9R45, Intel Xeon, Intel Xeon 6975P-C).", "r²SCAN+rVV10 relaxation of a molecule in our DFT code, with the learned potential PET-MAD choosing the steps (2 atoms): 15 s on 8 vCPUs (AMD EPYC).", "r²SCAN+rVV10 single point of a molecule in our DFT code, with a search for lower electronic states (2 atoms): 18 s on 8 vCPUs (AMD EPYC).", "rev-vdW-DF2 single point in our DFT code, with a search for lower electronic states, 6 runs (159 to 160 atoms): 82 to 238 s each on 16 vCPUs (AMD EPYC, Intel Xeon).", "RPBE single point in our DFT code, with a search for lower electronic states, 6 runs (159 to 160 atoms): 65 to 95 s each on 16 vCPUs (AMD EPYC, Intel Xeon).", "HSE06-D3(BJ) single point in our DFT code, with a search for lower electronic states, 6 runs (159 to 160 atoms): 498 to 1,912 s each on 16 vCPUs (AMD EPYC, Intel Xeon).", "ωB97M-V single point in our DFT code, with a search for lower electronic states (159 atoms): 1,828 s on 16 vCPUs (AMD EPYC).", "rev-vdW-DF2 single point of a molecule in our DFT code, with a search for lower electronic states (2 atoms): 9 s on 8 vCPUs (AMD EPYC).", "RPBE single point of a molecule in our DFT code, with a search for lower electronic states (2 atoms): 6 s on 8 vCPUs (AMD EPYC).", "HSE06-D3(BJ) single point of a molecule in our DFT code, with a search for lower electronic states (2 atoms): 9 s on 8 vCPUs (AMD EPYC).", "ωB97M-V single point of a molecule in our DFT code, with a search for lower electronic states (2 atoms): 22 s on 8 vCPUs (AMD EPYC)."]}